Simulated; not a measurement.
{"formula": "Ca3YMg4", "space_group": "P4/mmm", "property": "phonon-limited electrical resistivity", "method": {"name": "An attempt at harmonic phonons and their coupling to the electrons by linear response in r²SCAN, without spin–orbit coupling, and then at the Boltzmann equation, whose result our own script scales to the converged plasma energy", "program": "dft", "known_error": "In our tests it gave 0.35 to 1.6 times the measured resistivities of 37 compounds, and typically 0.85 times."}, "notes": ["Ca and Mg are ordered here on sites with like surroundings, over which a real sample may mix them at random. The resistivity is the ordered model's. Scattering by disorder is left out, and can far outweigh the phonons', so the disordered alloy's may be many times higher.", "The DFT code relaxed the crystal again in r²SCAN, where its volume is the same. Linear response gave its harmonic phonons and their coupling to the electrons, on a mesh that stands for a supercell 12 Å wide. The electrons' smearing of 0.4 eV, with which the phonons were calculated, can hide a weak charge-density wave. For the sums over the Fermi surface, the phonons and their coupling were interpolated onto a much denser mesh."], "caution": "Some of these results are doubtful; see the notes after them.", "values": {"resistivity_300K_microohm_cm": null}, "structure": {"cell": {"a": 3.917, "c": 15.825}, "sites": [["Ca", "1a", 0, 0, 0], ["Ca", "2g", 0, 0, 0.2561], ["Y", "1b", 0, 0, 0.5], ["Mg", "2h", 0.5, 0.5, 0.1267], ["Mg", "2h", 0.5, 0.5, 0.3846]], "relaxed_in": "r²SCAN", "starting_structure": "a calculated one from the Alexandria database"}, "ground_state": {"method": "r²SCAN", "program": "dft", "energy_above_hull_meV_per_atom": 16, "magnetic_order": "ferromagnetic", "kind_of_order_is_decided_in_this_method": false}, "notes_on_the_results": {"notes": ["No value is given. The ground state has moments, which a run in PBEsol didn't keep, and this calculation is of the crystal without them.", "The run's numbers follow all the same. They may be far off.", "By the Boltzmann equation, phonons give a perfect crystal 17.9 μΩ cm at 300 K, as the inverse of its mean conductivity. It is 15.9 in the plane of a and b, and 23.7 along c.", "Carriers, in r²SCAN: a plasma energy of 4.34 eV, 0.83 states per eV per atom at the Fermi level, and a root mean square speed of 0.51 × 10⁶ m/s. The plasma energy is a root mean square over directions. It is 4.62 in the plane of a and b, and 3.74 along c.", "Scattering: λ = 0.30, and λ_tr = 0.30 with each collision counted by how much it turns the current. Half of λ_tr comes from phonons under 16.7 meV. The lifetime, by Drude's formula, is 14.5 fs.", "In μΩ cm, the resistivity is 1207 λ_tr over the square of the plasma energy in eV, times 0.96 for how fully 300 K excites the phonons, and times 0.98 for the rest: the current favours the states that scatter least, and the bands change within kT of the Fermi level. With only the temperature and the phonons' excitation changed, as in Ziman's formula, it rises by 0.359% per K at 300 K, and falls to 2.94 μΩ cm at 77 K, where that formula errs high. Half of the resistivity at 77 K comes from phonons under 12.0 meV.", "The mean free path, weighted by the current, is 8.80 nm. A square wire 8 nm wide along a, the best of three directions at right angles, would have 24.7 μΩ cm, if its walls scatter every electron diffusely. Wires in other directions may differ: in our two tests on cubic metals, they gave up to 7% more in NiAl, and about twice as much in ReO₃.", "By Drude's formula, the resistivity is scaled from the plasma energy on the Fermi surface's mesh to the converged one. The mean free path isn't scaled, and its change with the mesh isn't given. With an eighth of the points on the mesh for the Fermi surface, the resistivity comes out 4% higher, and changes by up to 4% along single directions, and the wire's differs by 2%. The full mesh's density of states is within 3% of the converged one. The phonons' own mesh wasn't refined. The phonons were calculated directly at none of the wavevectors that would double the primitive cell, so an instability there could be missed.", "The remaining notes are on the crystal's structure and ground state.", "The magnetic order is undecided, since the lowest states are too close to rank with confidence. DFT often gives a metal weak moments that the real one lacks, so this one's may not be real."]}, "run_times": {"this_property": ["r²SCAN single point, 2 runs (8 atoms): 10 s (32 k-points) and 24 s (392 k-points) on 4 vCPUs (Intel Xeon).", "r²SCAN relaxation (8 atoms, 196 k-points, 5 steps): 31 s on 4 vCPUs (Intel Xeon).", "r²SCAN DFPT electron–phonon coupling with its ground state, Boltzmann resistivity and Eliashberg equations (8 atoms, 243 k-points, 9-point q-mesh, 4,608-point fine k- and q-mesh): 12 min on 60 vCPUs (Intel Xeon).", "Together these used 12 vCPU-hours."]}}